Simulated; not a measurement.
{"formula": "HgTcO4F", "space_group": "C2/m", "property": "spin–orbit splittings at the band edges", "method": {"name": "r²SCAN with spin–orbit coupling", "program": "dft", "known_error": "In our tests on 11 semiconductors with no atom heavier than tellurium, r²SCAN's split-off energies were typically 5% under the measured ones (in Carrier and Wei, arXiv:cond-mat/0403409), while its gaps are usually too narrow, and its spin splittings have had only one test against measurement (Sakano et al., arXiv:1205.3005)."}, "notes": ["The bands, and so the gap, were made self-consistent with spin–orbit coupling, with no atom moved.", "The crystal has an inversion, which with time reversal keeps every level twofold, so no band's spins are split.", "Coordinates of k are in the reciprocal axes of the conventional cell.", "The remaining notes are on the crystal's structure and ground state.", "The gap in r²SCAN+rVV10 is typically 20 to 30% too narrow, by our tests."], "structure": {"cell": {"a": 9.166, "b": 7.566, "c": 7.635, "beta": 112.16}, "sites": [["Hg", "4i", 0.2014, 0, 0.1358], ["Tc", "4i", 0.3642, 0, 0.7308], ["O", "4i", 0.3345, 0, 0.4982], ["O", "4i", 0.4319, 0, 0.1353], ["O", "8j", 0.2217, 0.3167, 0.2201], ["F", "4i", 0.0131, 0, 0.8264]], "relaxed_in": "r²SCAN+rVV10", "starting_structure": "a calculated one from the Alexandria database"}, "values": {"r²SCAN_gap_without_the_coupling_eV": 2.69, "r²SCAN_gap_with_the_coupling_eV": 2.61, "valence_top_at": "zone-boundary point k = (0, 0, 0.5)", "conduction_bottom_at": "zone-boundary point k = (1, 0, −0.5)", "valence_spin_splitting_meV": 0, "valence_spin_splitting_coefficient_α_eV_Å": 0, "conduction_spin_splitting_meV": 0, "conduction_spin_splitting_coefficient_α_eV_Å": 0}, "ground_state": {"method": "r²SCAN+rVV10", "program": "dft", "energy_above_hull_meV_per_atom": 48, "magnetic_order": "none"}, "notes_on_the_results": {"notes": ["Without the coupling, neither edge is a threefold level that lies clear of the other bands, so no split-off energy is given."]}, "run_times": {"this_property": ["r²SCAN single point (14 atoms, 45 k-points): 15 s on 4 vCPUs (Intel Xeon).", "r²SCAN single point (14 atoms, 192 k-points): 11 s on 16 vCPUs (Intel Xeon).", "r²SCAN single point with band energies (14 atoms, 45 k-points, bands at 108 k-points): 7 s on 16 vCPUs (Intel Xeon).", "r²SCAN single point with band energies, 2 runs (14 atoms, 45 k-points): 27 s (bands at 38 k-points) and 27 s (bands at 34 k-points) on 4 vCPUs (Intel Xeon).", "r²SCAN+SOC single point with band energies (14 atoms, 45 k-points, with a search for the band edges over many further k-points): 16 s on 16 vCPUs (Intel Xeon).", "Together these used 14 vCPU-minutes."]}}